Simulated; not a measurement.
{"series": "CH2CHCHCH2O* + O* → CH2CHCHCHO* + OH*, on the clean faces of conductors", "what_changes": "the face", "about": "These values are gathered from the members' own records, and the series may have further members that aren't given here. A pair of members is compared in the methods that have both. The methods disagree on it if two put it in opposite orders, each by more than any stated margin, and it's otherwise too close to tell if one is within that margin. Signs are counted likewise. A percentage is null where the mean size is within the margin. Agreement between methods doesn't show that they're right.", "quantities": [{"quantity": "the reaction's energy, in eV", "methods_and_checks": ["Plane-wave PAW DFT. rev-vdW-DF2 made the structures and vibrations, from starts that learned potentials proposed, and r²SCAN+rVV10, optB88-vdW and RPBE are single points on those structures. optB88-vdW is close kin to rev-vdW-DF2, so their agreement shows little, and RPBE has no dispersion, so it binds large fragments too weakly. A star marks what is adsorbed. Each fragment is alone in its cell on a clean face, where a film that grows is crowded and rough. Energies are electronic, with no zero-point energy unless they say so. Against 9 binding energies of H, O and small molecules on Ru, Rh and Ir, derived from measurements, the mean absolute error was 0.33 eV (29% of the mean size) in rev-vdW-DF2, 0.49 (43%) in r²SCAN+rVV10, 0.33 (29%) in optB88-vdW and 0.29 (25%) in RPBE. In rev-vdW-DF2, all of them were too strong. RPBE's error is mostly that of NH₃ and two alkanes, which it binds too weakly or not at all. In rev-vdW-DF2, 7 differences between them of over 0.2 eV (0.61 on average) were 25% off, and 100% had the right sign. So rev-vdW-DF2 missed our pass mark (0.2 eV and 25%, with differences under 50% off and 85% right in sign). Trends between faces are barely tested. No measured case had a halogen, a precursor or a large ligand, or was on Mo or a compound."], "members": [{"member": "Ir(211)", "rev-vdW-DF2": -0.38, "r²SCAN+rVV10": -0.53, "optB88-vdW": -0.31, "RPBE": -0.32}, {"member": "Rh(111)", "rev-vdW-DF2": -0.27, "r²SCAN+rVV10": -0.37, "optB88-vdW": -0.23, "RPBE": -0.24}, {"member": "Rh(211)", "rev-vdW-DF2": -0.89, "r²SCAN+rVV10": -0.98, "optB88-vdW": -0.86, "RPBE": -0.96}, {"member": "Ru(0001)", "rev-vdW-DF2": 0.28, "r²SCAN+rVV10": 0.27, "optB88-vdW": 0.36, "RPBE": 0.27}], "agreement": {"margin": 0.05, "all methods but RPBE": {"on_each_member's_sign": {"agree": 4, "disagree": 0}, "on_each_pair's_order": {"agree": 6, "disagree": 0}}, "all methods": {"on_each_member's_sign": {"agree": 4, "disagree": 0}, "on_each_pair's_order": {"agree": 6, "disagree": 0}}, "r²SCAN+rVV10 against rev-vdW-DF2": {"on_each_member's_sign": {"agree": 4, "disagree": 0}, "on_each_pair's_order": {"agree": 6, "disagree": 0}, "mean_difference": -0.0875, "mean_absolute_difference_as_percent_of_the_mean_size": 19.2, "mean_absolute_difference_in_changes_between_members_as_percent_of_their_mean_size": 11.9}, "optB88-vdW against rev-vdW-DF2": {"on_each_member's_sign": {"agree": 4, "disagree": 0}, "on_each_pair's_order": {"agree": 6, "disagree": 0}, "mean_difference": 0.055, "mean_absolute_difference_as_percent_of_the_mean_size": 12.1, "mean_absolute_difference_in_changes_between_members_as_percent_of_their_mean_size": 5.0}, "RPBE against rev-vdW-DF2": {"on_each_member's_sign": {"agree": 4, "disagree": 0}, "on_each_pair's_order": {"agree": 6, "disagree": 0}, "mean_difference": 0.0025, "mean_absolute_difference_as_percent_of_the_mean_size": 9.3, "mean_absolute_difference_in_changes_between_members_as_percent_of_their_mean_size": 11.9}}}, {"quantity": "the barrier, as the rise from the reactants to the highest of them, the top and the products, in eV", "methods_and_checks": ["Plane-wave PAW DFT. rev-vdW-DF2 made the structures and vibrations, from starts that learned potentials proposed, and r²SCAN+rVV10, optB88-vdW and RPBE are single points on those structures. optB88-vdW is close kin to rev-vdW-DF2, so their agreement shows little, and RPBE has no dispersion, so it binds large fragments too weakly. A star marks what is adsorbed. Each fragment is alone in its cell on a clean face, where a film that grows is crowded and rough. Energies are electronic, with no zero-point energy unless they say so. Against 15 barriers of small molecules on Ru, Rh, Ir and NiAl, derived from measurements (three are those of functionals that match molecular beams, one of them RPBE), the mean absolute error was 0.41 eV (46% of the mean size) in rev-vdW-DF2, 0.50 (55%) in r²SCAN+rVV10, 0.35 (39%) in optB88-vdW and 0.16 (18%) in RPBE. On average rev-vdW-DF2 put the 7 from the gas 0.56 eV (77%) too low, the 5 splittings on the surface 0.29 eV (31%) too low and the 3 recombinations 0.28 eV (22%) too high. In rev-vdW-DF2, 29 differences between them of over 0.2 eV (0.87 on average) were 58% off, and 86% had the right sign. So rev-vdW-DF2 missed our pass mark (0.2 eV and 25%, with differences under 50% off and 85% right in sign). RPBE met it. Trends between faces are barely tested. No measured case had a halogen, a precursor or a large ligand, or was on Mo or a silicide."], "members": [{"member": "Ir(211)", "rev-vdW-DF2": 2.12, "r²SCAN+rVV10": 2.2, "optB88-vdW": 2.22, "RPBE": 2.57}, {"member": "Rh(111)", "note": "On the lowest proposed path DFT couldn't converge this step's saddle, so the barrier is only an estimate, which may be too high or too low. ", "rev-vdW-DF2": 1.22, "r²SCAN+rVV10": 1.27, "optB88-vdW": 1.31, "RPBE": 1.3}, {"member": "Rh(211)", "rev-vdW-DF2": 1.27, "r²SCAN+rVV10": 1.35, "optB88-vdW": 1.31, "RPBE": 1.47}, {"member": "Ru(0001)", "rev-vdW-DF2": 1.63, "r²SCAN+rVV10": 1.76, "optB88-vdW": 1.73, "RPBE": 1.68}], "agreement": {"margin": 0.05, "all methods but RPBE": {"on_each_member's_sign": {"agree": 4, "disagree": 0}, "on_each_pair's_order": {"agree": 5, "disagree": 0, "too_close_to_tell": 1}}, "all methods": {"on_each_member's_sign": {"agree": 4, "disagree": 0}, "on_each_pair's_order": {"agree": 5, "disagree": 0, "too_close_to_tell": 1}}, "r²SCAN+rVV10 against rev-vdW-DF2": {"on_each_member's_sign": {"agree": 4, "disagree": 0}, "on_each_pair's_order": {"agree": 5, "disagree": 0, "too_close_to_tell": 1}, "mean_difference": 0.085, "mean_absolute_difference_as_percent_of_the_mean_size": 5.4, "mean_absolute_difference_in_changes_between_members_as_percent_of_their_mean_size": 7.8}, "optB88-vdW against rev-vdW-DF2": {"on_each_member's_sign": {"agree": 4, "disagree": 0}, "on_each_pair's_order": {"agree": 5, "disagree": 0, "too_close_to_tell": 1}, "mean_difference": 0.0825, "mean_absolute_difference_as_percent_of_the_mean_size": 5.3, "mean_absolute_difference_in_changes_between_members_as_percent_of_their_mean_size": 6.2}, "RPBE against rev-vdW-DF2": {"on_each_member's_sign": {"agree": 4, "disagree": 0}, "on_each_pair's_order": {"agree": 5, "disagree": 0, "too_close_to_tell": 1}, "mean_difference": 0.195, "mean_absolute_difference_as_percent_of_the_mean_size": 12.5, "mean_absolute_difference_in_changes_between_members_as_percent_of_their_mean_size": 43.1}}}]}